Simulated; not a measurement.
{"formula": "CsNiPO4·6H2O", "space_group": "F-43m", "property": "electric field gradients and quadrupole couplings", "method": {"name": "r²SCAN+U (U = 2.4 eV on Ni)", "program": "dft", "known_error": "In our tests on 74 crystals, none a known magnet or with a U, 83 quadrupole couplings lay typically 10% from the measured ones, but small ones can be far off, and in four salts with nearly degenerate d orbitals Fe's Mössbauer splittings were mostly 1.6 to 3 times too large."}, "notes": ["The gradients are for atoms at rest. Vzz is the tensor's principal value of largest size. A coupling is the size of eQVzz/h, for the isotope's tabulated quadrupole moment Q (Stone, IAEA, INDC(NDS)-0833, 2021). A site's number counts its element's sites in the structure's order.", "The gradients are those of the magnetic state, whose order, uneven filling of the orbitals or slight distortion can give a site a gradient or an asymmetry that the structure's symmetry forbids. Where it makes a site's atoms differ, the largest is given. An NQR line leaves out the hyperfine field of that order, which would split it.", "Our tests had no ²H. Where water or a CH₃, NH₃ or NH₄ group turns, a measured coupling is an average, and can be far smaller.", "The remaining notes are on the crystal's structure and ground state.", "In our tests on oxides of divalent Mn or Ni, the gap in r²SCAN with a U was mostly too narrow, by up to 1.8 eV.", "r²SCAN+U can choose the wrong magnetic order, or give one to a crystal that really has none."], "caution": "The crystal's structure or ground state is in some doubt; see the notes after the results.", "structure": {"cell": {"a": 9.995}, "sites": [["Cs", "4a", 0, 0, 0], ["Ni", "4c", 0.25, 0.25, 0.25], ["H", "48h", 0.1917, 0.1917, 0.5103], ["P", "4b", 0.5, 0.5, 0.5], ["O", "16e", 0.5893, 0.5893, 0.5893], ["O", "24g", 0.0446, 0.25, 0.25]], "relaxed_in": "r²SCAN+U (U = 2.4 eV on Ni)", "starting_structure": "a calculated one from the Materials Cloud three-dimensional crystals database, as copied in the data set Massive Atomic Diversity"}, "values": {"sites": {"Cs": {"Vzz_1e21_V_per_m2": 0.0}, "Ni": {"Vzz_1e21_V_per_m2": 0.0}, "H": {"Vzz_1e21_V_per_m2": 2.93, "asymmetry": 0.16, "isotope": "2H", "quadrupole_coupling_size_MHz": 0.202, "highest_NQR_line_MHz": 0.16}, "P": {"Vzz_1e21_V_per_m2": 0.0}, "O1": {"Vzz_1e21_V_per_m2": 8.36, "asymmetry": 0.0, "Vzz_axis": "along ⟨111⟩ (towards a neighbouring P)", "isotope": "17O", "quadrupole_coupling_size_MHz": 5.18, "highest_NQR_line_MHz": 1.55}, "O2": {"Vzz_1e21_V_per_m2": -13.5, "asymmetry": 0.64, "Vzz_axis": "along ⟨110⟩", "isotope": "17O", "quadrupole_coupling_size_MHz": 8.35, "highest_NQR_line_MHz": 2.34}}}, "ground_state": {"method": "r²SCAN+U", "program": "dft", "energy_above_hull_meV_per_atom": 0, "magnetic_order": "ferromagnetic", "kind_of_order_is_decided_in_this_method": false}, "notes_on_the_results": {"notes": ["By Löwdin's projections, O1's p orbital along the axis of Vzz holds 1.56 electrons, and the two across it 1.77 each on average; O2's p orbital along the axis of Vzz holds 1.93 electrons, and the two across it 1.59 each on average. These counts move charge from anions to cations, so they compare only between sites with like neighbours, and to about 0.03 electron. In our tests such counts followed large changes of a gradient, but not always those of about 10%.", "The remaining notes are on the crystal's structure and ground state.", "The magnetic order is undecided, since the lowest states are too close to rank with confidence. The spins lie 7.1 Å or more apart and hardly couple, so they would be paramagnetic at all but the lowest temperatures.", "The gap depends on the order: in r²SCAN+U and on the same k-points, another state, with opposed spins and no net moment, has a gap that is 0.05 eV wider."]}, "run_times": {"this_property": ["r²SCAN+U single point with electric field gradients (25 atoms, 6×6×6 k-mesh, spin-polarised): 15 s on 16 vCPUs (AMD EPYC).", "r²SCAN+U single point (25 atoms, 6×6×6 k-mesh, spin-polarised): 21 s on 16 vCPUs (AMD EPYC).", "Together these used 9.6 vCPU-minutes."]}}